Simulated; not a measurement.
{"formula": "MgPd2CuGa2", "space_group": "P-3m1", "property": "Bader charges", "method": {"name": "r²SCAN, with Bader's analysis of the density", "program": "our DFT code", "known_error": "In our tests on over 100 crystals, our DFT code's and VASP's mean charges of an element differed by 0.01 e in the median, and by about 0.3 e at most, in perchlorates, where our DFT code's match a calculation with all the electrons."}, "notes": ["A Bader charge is not an oxidation state: in a salt it's usually smaller, and in an alloy it also counts how the atoms share the space.", "Our own script averages the atoms' charges, and gives any maximum of the density on a bond between two like atoms of a non-metal or metalloid to those atoms.", "Electrons between the atoms, as in an electride, count as an atom's unless the density has a maximum there."], "values": {"mean_charges_e": {"Mg": 1.61, "Pd": -1.01, "Cu": -0.18, "Ga": 0.29}, "mean_basin_volumes_Å3": {"Mg": 5.3, "Pd": 20.1, "Cu": 14.0, "Ga": 13.9}}, "structure": {"cell": {"a": 4.34, "c": 5.351}, "sites": [["Mg", "1a", 0, 0, 0], ["Pd", "2d", "1/3", "2/3", 0.2055], ["Cu", "1b", 0, 0, 0.5], ["Ga", "2d", "1/3", "2/3", 0.6872]], "relaxed_in": "r²SCAN", "starting_structure": "a calculated one from the Alexandria database"}, "ground_state": {"method": "r²SCAN", "program": "our DFT code", "energy_above_hull_meV_per_atom": 38, "magnetic_order": "none"}, "run_times": {"this_property": ["Our DFT code, r²SCAN single point with Bader charges (6 atoms, 1,152 k-points): 18 s on 4 vCPUs (AMD EPYC)."]}}